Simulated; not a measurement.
{"formula": "BaMgTe2O7", "space_group": "Ama2", "property": "surface energy and band edges", "of": {"face": "(0 3 1)", "terminations": ["2 O (out of MgO4), with Te at 0.60 Å, Mg (out of MgO2) at 1.18 Å and 2 O at 1.44 Å beneath it as cut", "2 O (out of MgO2), with Te at 0.68 Å, MgO2 (out of MgO4) at 1.19 Å and 2 O at 1.73 Å beneath it as cut"]}, "method": {"name": "r²SCAN on a slab", "program": "dft"}, "notes": ["The cut isn't flat, but goes round some atoms.", "The slab's two sides differ, so its energy and stress are their means, and any pair of numbers is in the order of the terminations.", "The slab is bare and stoichiometric. A learned potential (PET-OMat) chose its cut.", "The values leave out spin–orbit coupling.", "The remaining notes are on the crystal's structure and ground state.", "The gap in r²SCAN is typically 20 to 30% too narrow, by our tests."], "caution": "Some of these results are doubtful; see the notes after them.", "structure": {"cell": {"a": 5.579, "b": 15.279, "c": 7.324}, "sites": [["Ba", "4b", 0.25, 0.2088, 0], ["Mg", "4b", 0.25, 0.1175, 0.4856], ["Te", "4b", 0.25, 0.4221, 0.7383], ["Te", "4b", 0.25, 0.4263, 0.2553], ["O", "4a", 0, 0, 0.125], ["O", "4b", 0.25, 0.364, 0.4975], ["O", "4b", 0.25, 0.4857, 0.9641], ["O", "8c", 0.0057, 0.1439, 0.6879], ["O", "8c", 0.0061, 0.3444, 0.8089]], "relaxed_in": "r²SCAN", "starting_structure": "a measured one from the Crystallography Open Database", "slab": {"atoms": 110, "thickness_A": 20.9, "surface_cell": {"a": 5.58, "b": 13.38, "gamma": 90.0}}}, "values": {"mean_surface_energy_J_per_m2": null, "ionisation_energy_eV": null, "electron_affinity_eV": null}, "ground_state": {"method": "r²SCAN", "program": "dft", "energy_above_hull_meV_per_atom": 0, "magnetic_order": "none"}, "notes_on_the_results": {"notes": ["As cut, the slab has an electric field inside, from a polar cut or from charge that passes between its sides, and it wasn't relaxed. Another termination of this face needn't have one. Such a field tilts a slab's levels, and makes its energy depend on its thickness. So its figures are unreliable, and none is given as a value.", "The cut breaks 16.1 Ba–O (2.80 to 3.00 Å) and 2.7 Te–O (1.97 to 2.01 Å) bonds per nm², besides 2.7 Ba–O (3.60 Å) contacts, for the two new faces together."], "on_the_method": {"known_error": "None applies, since it gives no value."}}, "run_times": {"this_property": ["The learned potential PET-OMat, first guess at the structure, which DFT may not use (22 atoms): 9 s on 4 vCPUs (Intel Xeon).", "The learned potential PET-OMat, screening and relaxations of candidate slabs, 4 runs (at most 128 atoms): from 2.1 min (1 face) to 5.4 min (13 faces) on 16 vCPUs, summing to 14 min.", "r²SCAN relaxation in a fixed cell, 2 runs (9 k-points, cell with vacuum): 26 s (44 atoms, 6 steps) and 28 s (66 atoms, 2 steps) on 16 vCPUs (AMD EPYC).", "r²SCAN single point, 6 runs: from 31 s (22 atoms, 48 k-points) to 66 s (44 atoms, 12 k-points, cell with vacuum) on 4 vCPUs (AMD EPYC), summing to 4.2 min.", "r²SCAN single point, 13 runs: from 36 s (66 atoms, 12 k-points, cell with vacuum) to 7.7 min (110 atoms, 50 k-points, cell with vacuum) on 16 vCPUs (AMD EPYC), summing to 39 min.", "r²SCAN single point with band energies (66 atoms, 12 k-points, bands at 22 k-points, cell with vacuum): 95 s on 16 vCPUs (AMD EPYC).", "r²SCAN single point with band energies, 2 runs (22 atoms, bands at 1 k-point): 21 s (36 k-points) and 29 s (32 k-points) on 4 vCPUs (AMD EPYC).", "HSE06 single point with band energies (22 atoms, 36 k-points, bands at 1 k-point): 47 s on 16 vCPUs (AMD EPYC).", "HSE06 single point (44 atoms, 6 k-points, cell with vacuum): 11 min on 16 vCPUs (AMD EPYC).", "Together these used 18 vCPU-hours.", "These runs were for 6 cuts of its faces together."]}}